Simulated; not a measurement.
{"material": "amorphous Si₅₂Al₂₈Ge₂₀ oxide", "nominal_atomic_percent": {"Al": 9.79, "Ge": 6.99, "O": 65.03, "Si": 18.18}, "how_its_cells_were_made": "The learned potential PET-MAD-S 1.6 cooled 6 melts of about 101 atoms (starting temperature 4200 to 4400 K) at 92 to 97 K/ps, with its pressure corrected to DFT's, to 45% of their starting temperature, and then to 300 K in a few ps. VASP, in r²SCAN+rVV10 without spin, then relaxed each glass's atoms and volume at 0 K. Springs kept the hot anions from pairing. So fast a quench leaves more disorder than a real glass has, and the composition may really crystallise or unmix.", "cell": "Number 3 of 6. One cell's values scatter about the glass's.", "atoms_in_the_cell": {"Al": 10, "Ge": 7, "O": 67, "Si": 19}, "structure": {"method": "A learned potential's quench, last relaxed in r²SCAN+rVV10 by our DFT code.", "cubic_cell_side_angstrom": 11.501, "positions_angstrom": {"Al": [[2.03, 7.45, 3.88], [7.32, 3.01, 6.31], [11.41, 0.63, 9.89], [3.42, 5.67, 5.78], [6.02, 9.75, 7.43], [7.65, 7.61, 2.59], [3.54, 7.78, 8.0], [2.39, 7.74, 10.85], [5.91, 6.73, 6.09], [4.99, 0.4, 6.12]], "Ge": [[2.76, 4.98, 9.2], [11.5, 6.93, 1.26], [10.95, 9.43, 10.84], [6.23, 9.49, 4.63], [3.44, 3.46, 1.91], [0.21, 3.34, 9.38], [0.08, 1.88, 5.09]], "O": [[10.34, 2.43, 4.03], [10.44, 1.86, 8.99], [9.79, 9.11, 9.59], [2.29, 8.97, 7.83], [2.24, 9.12, 4.28], [7.56, 8.96, 3.73], [1.07, 0.79, 4.18], [2.85, 6.75, 9.35], [10.93, 11.1, 11.19], [9.61, 6.21, 7.67], [4.49, 4.7, 2.46], [4.82, 9.58, 3.64], [3.92, 8.47, 11.04], [4.9, 8.75, 8.58], [1.29, 2.57, 8.22], [10.76, 1.17, 6.44], [3.0, 10.92, 9.51], [10.49, 5.56, 0.96], [8.89, 6.67, 10.17], [7.36, 9.75, 8.49], [3.62, 2.3, 7.04], [6.09, 6.83, 2.54], [0.6, 11.06, 8.7], [10.47, 4.54, 9.36], [4.36, 6.53, 7.07], [3.32, 6.99, 2.8], [4.21, 2.67, 0.56], [3.12, 2.25, 3.14], [1.36, 4.54, 10.06], [4.92, 6.19, 4.71], [6.83, 5.61, 11.31], [1.83, 3.78, 1.22], [6.5, 8.02, 10.41], [8.85, 3.99, 2.52], [10.8, 8.45, 0.76], [3.65, 11.22, 5.32], [9.21, 8.77, 7.06], [3.76, 4.02, 5.29], [4.49, 1.54, 9.74], [10.27, 7.29, 5.39], [5.76, 8.52, 6.1], [5.97, 4.09, 6.82], [0.27, 7.04, 3.09], [8.33, 2.04, 7.3], [1.2, 9.02, 10.21], [7.89, 4.59, 9.08], [5.77, 1.96, 5.71], [7.64, 6.71, 6.12], [10.53, 4.95, 4.28], [1.53, 6.84, 0.51], [5.04, 11.31, 7.83], [8.22, 3.72, 5.05], [8.74, 3.81, 11.44], [10.83, 2.99, 1.2], [6.4, 10.81, 5.82], [2.54, 4.68, 7.45], [6.37, 3.07, 10.62], [9.42, 11.24, 8.11], [0.66, 2.11, 10.72], [2.02, 6.46, 5.27], [4.18, 4.19, 9.79], [1.27, 1.22, 1.56], [1.23, 3.07, 5.68], [8.05, 7.83, 0.92], [5.41, 10.56, 10.35], [2.94, 11.13, 2.78], [9.12, 6.81, 3.08]], "Si": [[9.23, 5.53, 9.06], [5.22, 8.93, 10.22], [8.94, 9.72, 8.33], [7.42, 4.27, 10.62], [1.78, 10.02, 8.92], [0.82, 2.57, 0.83], [9.43, 3.78, 4.02], [4.71, 6.24, 3.05], [4.76, 3.19, 6.2], [3.36, 10.22, 4.06], [7.59, 7.06, 11.13], [4.49, 11.49, 9.39], [10.37, 6.54, 3.99], [9.67, 1.25, 7.62], [9.11, 7.25, 6.53], [9.71, 4.15, 1.17], [2.17, 3.11, 6.98], [2.1, 0.98, 2.94], [4.78, 2.88, 10.58]]}}, "density": {"method": "The volume that VASP's r²SCAN+rVV10 gave after the learned potential's quench.", "known_error": "It was 4% from the measured density (root mean square) in 45 oxide glasses and dense films.", "g_per_cm3": 2.6}, "thermal_conductivity": {"method": "Calculated by the harmonic theory of Allen and Feldman, in r²SCAN+rVV10 without spin, by our plane-wave PAW DFT code. That relaxed the cell's atoms again at its volume, to 0.003 eV/Å, and found its force constants by perturbation theory, at 500 eV and Γ. They were interpolated to 4×4×4 wavevectors, with the long-ranged forces of the Born charges. A mode's diffusivity sums its couplings to the others by the heat flux, and we gave that sum's delta function a Gaussian's standard deviation of 1.4 meV, which is four spacings of the lower half of the modes. The modes have Bose–Einstein statistics, and the structure is frozen at every temperature. Anharmonicity, the long free paths of sound waves, any electrons' heat and a film's interfaces are left out.", "known_error": "It usually reads low, and it failed its check on films. For about 55 bulk oxide glasses at room temperature, it gave a median 0.8 of the measured value, and 0.65 to 1.1 for eight in ten. About a quarter of those were measured as diffusivities, which we multiplied by our own heat capacities. For 19 oxide and nitride films the median was 0.8 too, but that range was 0.5 to 1.6, and it predicted the changes between one laboratory's films no better than assuming none. In–Zn and In–Ga–Zn oxides read 0.45 to 0.75, and no oxide of Hf or Zr could be checked. Other temperatures are nearly unchecked, and the cold values can be much lower still, as Si₃N₄'s was at 100 K.", "at_300_k_w_per_m_k": 0.782, "along_x_y_and_z_at_300_k_w_per_m_k": [0.832, 0.821, 0.691], "by_temperature_w_per_m_k": {"100 K": 0.419, "150 K": 0.563, "200 K": 0.66, "250 K": 0.729, "300 K": 0.782, "400 K": 0.853, "500 K": 0.898, "600 K": 0.927}}, "dielectric_response": {"method": "Perturbation theory in r²SCAN+rVV10 by our DFT code, on a shifted 2×2×2 mesh, with the ions' part from the harmonic modes at Γ. One soft mode can dominate that part in a cell.", "known_error": "These weren't themselves checked against measurements. In 356 oxide cells both constants were a median 2% above those of a method in VASP, whose static constant erred by about 25% against measured oxides. That one was 1.6 to 1.8 times too high for five of nine films with much La or Zr, and only 0.4 to 0.6 of the four highest measured constants, those of Nb₂O₅, SrTa₂O₆, LaLuO₃ and a bismuth borate.", "electronic_dielectric_constant": 2.3, "static_dielectric_constant": 4.78, "mean_born_charges_e": {"Al": 2.67, "Ge": 3.21, "O": -1.64, "Si": 3.19}}, "run_times": ["r²SCAN+rVV10 relaxation, perturbation theory with a field and Allen–Feldman sums in our DFT code (103 atoms): 587 s on 16 vCPUs (AMD EPYC)."]}